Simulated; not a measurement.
{"formula": "Th5GeS4", "space_group": "Immm", "property": "band gap", "method": {"name": "HSE06, without phonons or spin–orbit coupling", "program": "dft", "known_error": "In our tests HSE06 closed several narrow gaps, of up to 0.3 eV, and an optical one of 0.75 eV. A zero can also be false where the real crystal has a lower symmetry."}, "notes": ["The calculation keeps the crystal's symmetry, so it could miss a gap that needs orbitals or charges to order, or atoms to pair."], "structure": {"cell": {"a": 4.134, "b": 5.806, "c": 20.365}, "sites": [["Th", "2a", 0, 0, 0], ["Th", "4i", 0, 0, 0.2005], ["Th", "4i", 0, 0, 0.3963], ["Ge", "2d", 0.5, 0, 0.5], ["S", "4j", 0.5, 0, 0.1002], ["S", "4j", 0.5, 0, 0.2973]], "relaxed_in": "r²SCAN", "starting_structure": "a calculated one from the Alexandria database"}, "values": {"band_gap_eV": 0.0, "band_gap_with_spin_orbit_eV": null}, "ground_state": {"method": "r²SCAN", "program": "dft", "energy_above_hull_meV_per_atom": 6, "band_gap_eV": 0.0, "band_gap_with_spin_orbit_eV": 0.0, "magnetic_order": "none"}, "notes_on_the_results": {"notes": ["HSE06 with spin–orbit coupling wasn't run, since so plain a metal would have no gap with it either."]}, "run_times": {"this_property": ["HSE06 single point with band energies (10 atoms, 64 k-points, bands at 13 k-points): 22 s on 16 vCPUs (AMD EPYC 9R45)."]}}